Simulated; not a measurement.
{"formula": "NdCuGe2", "space_group": "Cmcm", "property": "optical response and colour of a metal", "method": {"name": "r²SCAN", "program": "our DFT code", "known_error": "In our tests on 21 metals, its reflectance near 633 nm missed the measured one by 4 percentage points in the median, but by 19 to 28 in copper, TiN and AuAl₂, and in an earlier test by 38 in VN."}, "notes": ["The spectrum is that of independent particles, without local fields or spin–orbit coupling. The free electrons' damping isn't calculated, but taken as 0.1 eV. The transitions between bands are smeared by 0.1 eV, and their lifetimes, which would smooth peaks and dips, are left out.", "A reflectance is a flat surface's at normal incidence, and the colour is that of its mirror reflection in daylight. They and ε are means over polarisations. The film is free-standing and has that mean ε, and the sunlight is AM1.5G. The sphere is far smaller than the wavelength, and a value for a range is a mean over photon energy.", "r²SCAN puts the filled d bands of Cu too high, so any transitions from them begin too low, in a true metal by some tenths of an eV. The 4f electrons of Nd are held in the core, so every transition from or to them is missing.", "The lowest plasmon is taken as the first energy at which ε₁ rises through zero with an ε₂ under 2, or under 5 if that zero is sharp. The strongest peak of energy loss can lie far higher. Over 8 eV ε₁ often grazes zero, so the plasmon can be many eV wide, and another zero could have counted. Its energy hasn't been tested against measurement.", "The remaining notes are on the crystal's structure and ground state.", "Nd is calculated as trivalent, with its 4f electrons held in the core, so their moment and levels are left out. Its PAW file is pslibrary's, regenerated with an added f projector that was set by agreement with VASP."], "values": {"unscreened_plasma_energy_of_free_electrons_eV": 3.59, "least_unscreened_plasma_energy_over_polarisations_eV": 2.72, "polarisation_of_plasmon_and_onset": "along c", "lowest_plasmon_eV": 15.14, "interband_onset_eV": null, "reflectance_percent": {"450 nm": 52, "550 nm": 57, "633 nm": 60, "650 nm": 60}, "permittivity_at_633_nm": {"ε1": -3.8, "ε2": 23}, "interband_ε2": {"0.5 eV": 89, "0.75 eV": 45, "1 eV": 38, "1.25 eV": 30, "1.5 eV": 31, "2 eV": 22, "3 eV": 14, "5 eV": 9.0}, "plasmonic_quality_−ε1/ε2_at_633_nm": 0.17, "colour_CIELAB": {"L*": 80, "a*": 0, "b*": 5, "C*": 5}, "sunlight_absorbed_by_an_opaque_piece_percent": 39, "daylight_through_a_10_nm_film_percent": 22, "width_of_hyperbolic_range_eV": 0.0, "absorption_of_a_small_sphere_in_water_um2_per_um3": {"400 to 700 nm": 15, "700 to 1350 nm": 4.2}, "mean_interband_ε2_from_800_to_2500_nm": 41}, "structure": {"cell": {"a": 4.266, "b": 17.233, "c": 4.193}, "sites": [["Nd", "4c", 0, 0.1042, 0.25], ["Cu", "4c", 0, 0.324, 0.25], ["Ge", "4c", 0, 0.4609, 0.25], ["Ge", "4c", 0, 0.7509, 0.25]], "relaxed_in": "r²SCAN", "starting_structure": "a calculated one from the Materials Project"}, "ground_state": {"method": "r²SCAN", "program": "our DFT code", "energy_above_hull_meV_per_atom": 7, "magnetic_order_without_4f_moments": "none"}, "notes_on_the_results": {"notes": ["The free electrons' plasma energy is 3.59 eV (3.8 along a, 2.7 along b and 4.1 along c). The plasmon is given for light polarised along c, where the crystal conducts best. With the transitions between bands, the lowest plasmon lies at 15.14 eV, where that polarisation's ε₁ rises through zero and ε₂, with the free electrons' part, is 0.43.", "For light polarised along c, the ε₂ of the transitions between bands is already over 1 at 0.3 eV, the lowest energy that is looked at, so no onset is given. A clear window, in which it stays under 1 just above the plasmon, is looked for only where the plasmon lies under 5 eV.", "At 633 nm, by axis, ε is −5.7 + 18i along a, 3.2 + 25i along b and −8.8 + 26i along c. Depending on the polarisation, it reflects 59% along a, 55% along b and 65% along c, a contrast of 10 points.", "The absorption of a small sphere of it in water has no strong, clear peak between 0.5 and 5 eV, but rises to 59 μm² per μm³ by 5 eV. The sphere's plasmon needs ε₁ near −3.5 and a small ε₂.", "From 0.68 eV to 3.49 eV, ε₁ is negative for one polarisation and positive for another, and that is the widest of several such stretches. But to count as hyperbolic it has to be larger in size than ε₂ in both, and no such range is 0.05 eV wide. Within that stretch it comes nearest at 1.28 eV, where ε is −14 + 33i along a, 14 + 24i along b and −6.2 + 32i along c."]}, "run_times": {"this_property": ["Our DFT code, r²SCAN single point with independent-particle optics (8 atoms, 384 k-points, 55 empty bands): 17 min on 4 vCPUs (AMD EPYC)."]}}